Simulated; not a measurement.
{"formula": "Ce3CI5", "space_group": "P-1", "property": "surface energy and band edges", "of": {"face": "(0 1 1)", "termination": "I, with I at 0.57 Å, I at 1.01 Å, Ce at 2.16 Å, Ce at 2.31 Å and CeI at 3.02 Å beneath it as cut"}, "method": {"name": "r²SCAN on a slab", "program": "dft", "known_error": "Magnets with a gap are untested, and on ten faces of other crystals ionisation energies were on average 0.8 eV too low in r²SCAN and 0.4 eV off in HSE06, and up to 1.7 and 1.1 too low."}, "notes": ["The slab was started in the crystal's magnetic order, and no other was tried at the face.", "Its f electrons can settle in other orbitals than the crystal's, which isn't checked directly. In our tests that moved a metal's surface energy by about 0.1 J/m², and made an oxide's far too high.", "The moments are sizes, for each element's outermost atoms, however deep those lie. Each is within a sphere whose radius is about 0.4 of its atom's shortest bond, so a change in that bond at the face changes the value by that alone.", "The cut isn't flat, but goes round some atoms.", "The cut breaks 3.2 Ce–I (3.50 Å) bonds per nm², for the two new faces together.", "The slab's atoms weren't shaken in DFT, so any distortion that orders the orbitals at the face may have been missed. In our tests with a U on six faces whose ions have a choice of orbitals, shaking lowered two surface energies, by 12 and 23%.", "The slab is bare and stoichiometric. A learned potential (PET-OMat) chose its cut and starting positions, from which r²SCAN relaxed it, with its middle held. A reconstruction may have been missed.", "The values leave out spin–orbit coupling.", "The remaining notes are on the crystal's structure and ground state.", "r²SCAN leaves the 4f electron of trivalent Ce at the Fermi level, which can make an insulator a metal. A partly filled 4f shell has several states in r²SCAN, and a calculation can end in one that is up to 0.1 eV per atom above the lowest.", "Beside the open 4f shell of trivalent Ce, Eu or Yb, the gap in r²SCAN usually opens at the 4f levels, and was 4 to 8 times too narrow in our tests on five oxides.", "r²SCAN can choose the wrong magnetic order, or give one to a crystal that really has none."], "caution": "Some of these results are doubtful; see the notes after them.", "values": {"surface_energy_J_per_m2": 0.094, "ionisation_energy_eV": 4.03, "electron_affinity_eV": 3.85, "gap_at_face_eV": 0.18, "tensile_surface_stress_averaged_over_directions_N_per_m": 0.0, "outer_atoms_move_out_from_slab_middle_A": {"I": 0.04}, "moment_within_spheres_of_topmost_atoms_μB": {"Ce": 1.14}, "their_moment_within_spheres_in_the_crystal_μB": {"Ce": 1.15}}, "structure": {"cell": {"a": 7.989, "b": 9.746, "c": 9.817, "alpha": 107.33, "beta": 96.85, "gamma": 104.69}, "sites": [["Ce", "2i", 0.0311, 0.2334, 0.4219], ["Ce", "2i", 0.1073, 0.5403, 0.2754], ["Ce", "2i", 0.379, 0.6349, 0.6818], ["C", "2i", 0.0881, 0.5302, 0.5413], ["I", "2i", 0.0894, 0.8752, 0.3177], ["I", "2i", 0.1919, 0.2289, 0.1371], ["I", "2i", 0.2582, 0.587, 0.9664], ["I", "2i", 0.3489, 0.9602, 0.777], ["I", "2i", 0.455, 0.3054, 0.5938]], "relaxed_in": "r²SCAN", "starting_structure": "a calculated one from the Materials Project", "slab": {"atoms": 108, "thickness_A": 16.5, "surface_cell": {"a": 15.76, "b": 15.98, "gamma": 85.3}}}, "ground_state": {"method": "r²SCAN", "program": "dft", "energy_above_hull_meV_per_atom": 0, "magnetic_order": "antiferromagnetic", "kind_of_order_is_decided_in_this_method": false}, "notes_on_the_results": {"notes": ["The face is weakly bound and r²SCAN lacks long-range dispersion forces, so its surface energy may be too low.", "A calculation of the band edges in HSE06 failed.", "In r²SCAN+U (U = 1 eV on Ce) the crystal has a gap of 0.34 eV. Here it's relaxed and cut without the U, which our slabs keep only for closed shells, or for magnets with a clear gap. The slab's d or f electrons may still have settled in other orbitals than the crystal's, which isn't checked directly.", "The remaining notes are on the crystal's structure and ground state.", "The magnetic order is undecided, since the states that were compared may fill their orbitals differently.", "The ground state's band edges weren't searched for again with spin–orbit coupling, so its gap with that may be too wide."]}, "run_times": {"this_property": ["The learned potential PET-OMat, first guess at the structure, which DFT may not use (36 atoms): 15 s on 4 vCPUs (AMD EPYC).", "The learned potential PET-OMat, screening and relaxations of candidate slabs, 4 runs: from 90 s (at most 96 atoms, 1 face) to 6.9 min (at most 96 atoms, 12 faces) on 16 vCPUs, summing to 14 min.", "r²SCAN relaxation in a fixed cell, 2 runs (72 atoms, spin-polarised, cell with vacuum): 1.9 min (4 k-points, 4 steps) and 7.2 min (6 k-points, 5 steps) on 16 vCPUs.", "r²SCAN relaxation in a fixed cell, 4 runs (spin-polarised, cell with vacuum): from 4.9 min (72 atoms, 4 k-points, 7 steps) to 17 min (108 atoms, 4 k-points, 5 steps) on 32 vCPUs (Intel Xeon), summing to 34 min.", "r²SCAN single point, 12 runs (spin-polarised): from 35 s (36 atoms, 24 k-points) to 19 min (108 atoms, 9 k-points, cell with vacuum) on 16 vCPUs, summing to 60 min.", "r²SCAN single point with band energies, 5 runs (spin-polarised): from 54 s (36 atoms, 8 k-points, bands at 1 k-point) to 35 min (108 atoms, 9 k-points, bands at 14 k-points, cell with vacuum) on 16 vCPUs, summing to 71 min.", "HSE06 single point with band energies, with its SCF unconverged, 2 runs (36 atoms, 4 k-points, bands at 3 k-points, spin-polarised): 7.6 to 18 min each on 32 vCPUs (Intel Xeon).", "PBEsol+U single point, with its SCF unconverged, 2 runs (36 atoms, 4 k-points, spin-polarised): 21 to 43 min each on 16 vCPUs (Intel Xeon).", "PBEsol+U single point (36 atoms, 4 k-points, spin-polarised): 88 min on 16 vCPUs (Intel Xeon).", "PBEsol+U search for the lowest filling of the orbitals, with its SCF unconverged (36 atoms, 4 k-points, spin-polarised, light settings): 16 min on 4 vCPUs (Intel Xeon).", "HSE06 single point with band energies, 2 runs (36 atoms, 4 k-points, spin-polarised): 6.2 h (bands at 7 k-points) and 9.0 h (bands at 3 k-points) on 32 vCPUs (Intel Xeon).", "HSE06 single point, with its SCF unconverged, 2 runs (72 atoms, 4 k-points, spin-polarised, cell with vacuum): 2.7 to 2.9 h each on 32 vCPUs (Intel Xeon).", "HSE06 single point, out of memory (72 atoms, 4 k-points, spin-polarised, cell with vacuum): 19 s on 32 vCPUs (Intel Xeon).", "HSE06 single point, out of memory (72 atoms, 4 k-points, spin-polarised, cell with vacuum): 41 s on 16 vCPUs (AMD EPYC).", "Together these used 781 vCPU-hours.", "These runs were for 3 cuts of its faces together."]}}